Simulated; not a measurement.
{"formula": "TiVAl2", "space_group": "P4/mmm", "property": "plasma frequency and Fermi velocity", "method": {"name": "r²SCAN", "program": "The DFT code and BoltzTraP2 26.3.1", "known_error": "In our tests on 28 metals, its plasma frequencies missed the measured ones by 13% in the median and were mostly too high, most of all in the magnets Fe and FeSn, at 1.7 and 2.6 times the measured."}, "notes": ["BoltzTraP2 interpolated the bands from 400 irreducible k-points. The sums over the Fermi surface are at 300 K, without spin–orbit coupling. The plasma frequency is Drude's, unscreened. All electrons are taken to have one mean free path λ, which isn't calculated. Correlations that make electrons heavier are left out.", "These are the figures of the magnetic order that is given, and can change much with that order.", "The remaining notes are on the crystal's structure and ground state.", "r²SCAN can give a metal moments that are too large, or that the real one lacks, and can choose the wrong order."], "structure": {"cell": {"a": 3.928, "c": 3.984}, "sites": [["Ti", "1a", 0, 0, 0], ["V", "1c", 0.5, 0.5, 0], ["Al", "2e", 0, 0.5, 0.5]], "relaxed_in": "r²SCAN", "starting_structure": "a calculated one from the Alexandria database"}, "values": {"plasma_frequency_eV": 3.5, "rms_fermi_velocity_1e5_m_per_s": 4.04, "resistivity_times_mean_free_path_1e-16_ohm_m2": 17.3, "lowest_plasma_frequency_eV": 3.29, "highest_plasma_frequency_eV": 3.9, "resistivity_times_mean_free_path_along_best_axis_1e-16_ohm_m2": 16.8, "resistivity_times_mean_free_path_along_worst_axis_1e-16_ohm_m2": 17.5}, "ground_state": {"method": "r²SCAN", "program": "dft", "energy_above_hull_meV_per_atom": 17, "magnetic_order": "antiferromagnetic"}, "notes_on_the_results": {"notes": ["The plasma frequency is 3.29 eV in the ab plane and 3.90 along c, with a root mean square of 3.50. On their own k-mesh, these sums have 0.44 states per eV and atom at the Fermi level.", "The resistivity times λ is 17.5 × 10⁻¹⁶ Ω m² in the ab plane and 16.8 along c, with a harmonic mean of 17.3."]}, "run_times": {"this_property": ["r²SCAN single point with band energies, 5 runs (8 atoms, 810 k-points, spin-polarised): from 7 s (bands at 72 k-points) to 28 s (bands at 400 k-points) on 16 vCPUs, summing to 58 s.", "BoltzTraP2, band interpolation and Boltzmann transport, 3 runs (8 atoms, 14 bands): from 5 s (72 irreducible k-points) to 16 s (400 irreducible k-points) on 4 vCPUs (AMD EPYC), summing to 26 s.", "Together these used 17 vCPU-minutes."]}}